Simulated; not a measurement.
{"formula": "MgSb2Te4", "space_group": "R-3m", "property": "spin–orbit splittings at the band edges", "method": {"name": "r²SCAN with spin–orbit coupling", "program": "dft", "known_error": "In our tests on 11 semiconductors with no atom heavier than tellurium, r²SCAN's split-off energies were typically 5% under the measured ones (in Carrier and Wei, arXiv:cond-mat/0403409), while its gaps are usually too narrow, and its spin splittings have had only one test against measurement (Sakano et al., arXiv:1205.3005)."}, "notes": ["The bands, and so the gap, were made self-consistent with spin–orbit coupling, with no atom moved.", "The crystal has an inversion, which with time reversal keeps every level twofold, so no band's spins are split.", "The remaining notes are on the crystal's structure and ground state.", "The ground state's two gaps alone don't show whether spin–orbit coupling has inverted the bands.", "Without spin–orbit coupling, a narrow gap in r²SCAN+rVV10 of a compound of Sb, Te, Hg or Tl can be too wide as well as too narrow.", "With spin–orbit coupling a gap in r²SCAN+rVV10 is usually too narrow, unless the bands are inverted, so it needn't be nearer the real one than the gap without."], "caution": "Some of these results are doubtful; see the notes after them.", "structure": {"cell": {"a": 4.28, "c": 41.26}, "sites": [["Mg", "3a", 0, 0, 0], ["Sb", "6c", 0, 0, 0.4224], ["Te", "6c", 0, 0, 0.1295], ["Te", "6c", 0, 0, 0.2936]], "relaxed_in": "r²SCAN+rVV10", "starting_structure": "a calculated one from the Alexandria database"}, "values": {"r²SCAN_gap_without_the_coupling_eV": 0.62, "r²SCAN_gap_with_the_coupling_eV": 0.34, "valence_top_at": "Γ", "conduction_bottom_at": "Γ", "valence_spin_splitting_meV": 0, "valence_spin_splitting_coefficient_α_eV_Å": 0, "conduction_spin_splitting_meV": 0, "conduction_spin_splitting_coefficient_α_eV_Å": 0}, "ground_state": {"method": "r²SCAN+rVV10", "program": "dft", "energy_above_hull_meV_per_atom": 14, "magnetic_order": "none"}, "notes_on_the_results": {"notes": ["In so narrow a gap the coupling may have inverted the bands, which this calculation doesn't check.", "Without the coupling, the conduction edge at Γ has three levels within 389 meV. With it, the second pair of levels there lies 390 meV higher than the first, and the third 566 meV higher. The closest fit to one threefold level has a split-off energy of 321 meV. That doesn't count as a value, since levels so far apart may be unrelated, and fit by chance.", "Without the coupling, the valence edge isn't a threefold level that lies clear of the other bands, so it gets no split-off energy."]}, "run_times": {"this_property": ["r²SCAN single point, 2 runs (7 atoms): 5 s (49 k-points) and 8 s (196 k-points) on 4 vCPUs (AMD EPYC).", "r²SCAN single point with band energies, 3 runs (7 atoms, 121 k-points): from 10 s (bands at 19 k-points) to 15 s (bands at 88 k-points) on 4 vCPUs (AMD EPYC), summing to 36 s.", "r²SCAN+SOC single point with band energies (7 atoms, 100 k-points, with a search for the band edges over many further k-points): 10 s on 16 vCPUs (AMD EPYC).", "Together these used 5.9 vCPU-minutes."]}}